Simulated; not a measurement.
{"formula": "Mg2AuAl3", "space_group": "P6_3/mmc", "property": "Mössbauer parameters", "of": {"nucleus": "197Au"}, "method": {"name": "r²SCAN", "program": "dft", "known_error": "Those of linear gold(I) were 11 to 38% too small, and those of square-planar gold(III) up to 1.9 mm/s off, most of all where the measured one is near zero."}, "notes": ["Spin–orbit coupling is left out, which can move the gradients at and beside Au. In our tests it moved some heavy elements' by next to nothing, and Bi's in Bi₂Se₃ by over half.", "The line was fitted to shifts from −1.47 to +2.45 mm/s, so one outside that range may be further off."], "structure": {"cell": {"a": 5.382, "c": 8.464}, "sites": [["Mg", "4f", "1/3", "2/3", 0.0677], ["Au", "2a", 0, 0, 0], ["Al", "6h", 0.8284, 0.6568, 0.25]], "relaxed_in": "r²SCAN", "starting_structure": "a calculated one from the Alexandria database"}, "values": {"sites": {"Au": {"isomer_shift_mm_per_s": null, "quadrupole_splitting_mm_per_s": -1.58, "Vzz_1e21_V_per_m2": -14.9, "asymmetry": 0, "Vzz_axis": "along c"}}}, "ground_state": {"method": "r²SCAN", "program": "dft", "energy_above_hull_meV_per_atom": 10, "magnetic_order": "none"}, "notes_on_the_results": {"notes": ["The parameters are for atoms at rest. Velocities are for the γ ray of 77.3 keV. The splitting has the sign of eQVzz, for the ground level's tabulated quadrupole moment Q of +547 mb (Stone, IAEA, INDC(NDS)-0833, 2021).", "At Au the isomer shift comes out as +4.46 mm/s.", "By Löwdin's projections in the DFT code, Au's d orbitals hold 9.58 electrons, and dxy + dx²−y² − (dxz + dyz)/2 − dz² is +0.09, with z along the axis of Vzz. These counts move charge from anions to cations, so they compare only between sites with like neighbours, and to about 0.03 electron. A positive imbalance makes Vzz more positive, but uneven p orbitals, which aren't counted, often outweigh it.", "The isomer shift is against a source in Pt, from the density at the nucleus by a straight line that is fitted to the measured shifts of 12 sites. It misses those by nearly a fifth of their range, so the shift isn't given as a value."]}, "run_times": {"this_property": ["r²SCAN single point with electric field gradients (12 atoms, 1,152 k-points): 22 s on 4 vCPUs (Intel Xeon).", "r²SCAN single point with electric field gradients on a coarser k-mesh as a check (12 atoms, 486 k-points): 9 s on 4 vCPUs (Intel Xeon).", "r²SCAN single point (12 atoms, 486 k-points): 16 s on 4 vCPUs (AMD EPYC).", "Together these used 3.1 vCPU-minutes."]}}